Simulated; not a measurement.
{"property": "adsorption energy", "adsorbate": "SiMe3Cl", "adsorbate_name": "chlorotrimethylsilane", "adsorbate_formula": "C3H9ClSi", "surface": "graphite(0001)", "series": ["Adsorption of SiMe3Cl on layered materials, changing the material"], "definition": "The energy of the slab with one adsorbate, less those of the relaxed clean slab and the free adsorbate, so that a negative one means binding. It has no zero-point, thermal or spin–orbit term.", "method": "Plane-wave PAW DFT, with a dipole correction and Gaussian smearing of 0.2 eV, extrapolated to none. r²SCAN+rVV10 relaxed the slabs at a cutoff of 570 eV with a shifted 3×3 mesh. rev-vdW-DF2 and RPBE-D3 are self-consistent single points on those structures, at 510 eV. D3 is the dftd3 library's, with zero damping for RPBE. The free adsorbate is in a box, at Γ with 0.01 eV of smearing, relaxed from a conformer that the learned potential OrbMol chose. The DFT code's cutoffs are the middle of a smooth edge, and its single points have its search for lower electronic states. The slab's runs have no spin.", "slab": "The slab was cut from the bulk crystal, with 3 sheets. The lowest 2 are held. Its cell has 150 C, and one adsorbate on one side, which is 0.77 per nm².", "search": "The learned potential PET-MAD with D3 and another learned potential proposed poses from 240 starts and 48 further moves. DFT took a few steps in 10 trials, and went on to relax 4. The search was for the whole molecule, and didn't look for its reactions, whose products may lie much lower. Starts were put in contact, so a barrier may lie between the gas and a structure here.", "known_errors": "Against 9 measured energies of hydrocarbons, N₂ and CO on graphite or graphene, r²SCAN+rVV10 passed our check. It missed them by 0.01 eV on average (3% of their mean), and changes between like cases by 0.02 eV (7%). The other methods' errors in the energies were 6% in rev-vdW-DF2 and 6% in RPBE-D3. None of those adsorbates had Cl or Si, so this case counts as unchecked. In 76 adsorptions of molecules on silicon and, less often, its oxide and nitride, mostly weak ones, the mean differences from our values corrected to CCSD(T) were 8% (0.05 eV) for r²SCAN+rVV10, 10% for rev-vdW-DF2, 12% for ωB97M-V, 15% for RPBE-D3 and 17% for HSE06-D3. In 70 random cases, two searches that were at least as thorough as this one differed by over 0.05 eV in five (by up to 1.2 eV, or about 50%), and in a sixth only one of them found a minimum with the molecule whole. So a lower structure is missed in a few per cent or more. In 25 cases, 1.3 to 2 times the area moved the energy by 0.02 eV on average (1%), and 0.19 at most. In 27 cases on nine crystalline faces, a slab half as thick again moved it by 0.01 eV on average (1%) and 0.08 at most, but on rutile TiO₂(110) the thickness moved it by up to 0.3 eV (12%).", "adsorption_energy_eV": {"r²SCAN+rVV10": -0.4, "rev-vdW-DF2": -0.39, "RPBE-D3": -0.4}, "agreement": "The 3 functionals agree on the sign. They span 0.01 eV, or 3% of r²SCAN+rVV10's value.", "in_r²SCAN+rVV10": {"geometry": {"about": "A bond here is a distance within 0.4 Å of the sum of two covalent radii, or 0.3 Å with H.", "binding": "No atom of it is within bonding distance of the surface, and it has no ordinary hydrogen bond.", "pair_that_comes_nearest_to_a_bond_ang": {"adsorbate H to surface C": 2.74}, "height_of_its_lowest_Cl_over_the_outermost_C_ang": 3.36, "largest_move_in_the_slab_but_for_H_ang": {"C": 0.04}, "shortest_distance_to_its_periodic_images_ang": 7.4}, "parts_of_the_energy_eV": {"straining_the_slab": 0.0, "straining_the_adsorbate": 0.0, "joining_the_two_in_those_shapes": -0.4}, "rVV10's_term_within_the_whole_eV": -0.3, "bader_charges_e": {"net_on_the_adsorbate's_atoms": 0.0}, "dipole_of_the_free_adsorbate_debye": 2.26, "work_function_clean_and_covered_eV": [4.29, 4.06], "other_relaxed_structures": [{"binding": "No atom of it is within bonding distance of the surface, and it has no ordinary hydrogen bond.", "energy_from_the_same_zero_eV": -0.37}], "structure": {"about": "In Å, from the slab's nearest atom, with z along the outward normal.", "cell_ang": [[12.274, 0.0, 0.0], [-6.137, 10.629, 0.0], [0.0, 0.0, 28.0]], "adsorbate": ["Si -2.43 -1.49 4.21", "C -0.89 -0.64 3.63", "H -0.81 0.36 4.07", "H 0.01 -1.20 3.90", "H -0.89 -0.52 2.54", "C -2.43 -1.72 6.06", "H -2.42 -0.75 6.56", "H -3.31 -2.26 6.39", "H -1.55 -2.27 6.38", "C -3.96 -0.61 3.63", "H -4.86 -1.15 3.92", "H -4.01 0.40 4.07", "H -3.96 -0.50 2.55", "Cl -2.45 -3.39 3.36"], "nearest_atoms_of_the_slab": ["C 0.00 0.00 0.00", "C -4.91 0.00 0.00", "C -3.68 0.71 0.00", "C 0.00 -1.42 0.00", "C -1.23 0.71 0.00", "C -4.91 -1.42 0.00", "C -2.46 0.00 0.00", "C -1.23 -2.13 0.00", "C -3.68 -2.13 0.00", "C -2.46 -1.42 0.00", "C -2.46 -4.25 0.00", "C 1.23 0.71 0.01", "C -6.14 0.71 0.01", "C -1.23 -3.54 0.00", "C -3.68 -3.54 0.00", "C -3.68 2.13 0.01", "C 1.23 -2.13 0.01", "C -1.23 2.13 0.01", "C -6.14 -2.13 0.01"]}}, "orbital_levels_from_the_vacuum_eV": {"about": "An empty level within 1.2 eV of the vacuum is left out.", "r²SCAN+rVV10": {"free_adsorbate": {"highest_filled": -7.3}}}, "runs_below": "They are those on the slab with its adsorbate, and any that ran out of memory. The references' had like inputs, and are left out with their warnings. The first steps were stopped after six on purpose, which the DFT code can call a failure.", "run_times": ["relaxations with a learned potential, and not DFT (164 atoms): 31 s on one shared H100.", "search for poses with the learned potential PET-MAD-S 1.6.0 and D3 (164 atoms): 1,986 s on 16 vCPUs (Intel Xeon).", "r²SCAN+rVV10 first steps from several poses in the DFT code, 3 runs (164 atoms): 708 to 3,923 s each on 8 vCPUs (AMD EPYC, Intel Xeon).", "r²SCAN+rVV10 relaxation, 4 runs (164 atoms): 281 to 3,396 s each on 8 vCPUs (Intel Xeon).", "r²SCAN+rVV10 single point, 4 runs (164 atoms): 131 to 865 s each on 8 vCPUs (AMD EPYC, Intel Xeon).", "rev-vdW-DF2 and RPBE single points (164 atoms): 276 s on 8 vCPUs (Intel Xeon)."]}